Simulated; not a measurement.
{"formula": "LaCu3Rh4O12", "space_group": "Im-3", "property": "phonon spectrum", "method": {"name": "harmonic phonons by finite displacements in r²SCAN", "program": "The DFT code for the forces and phonopy 4.13 for the interpolation, with our own scripts for the force constants and sums", "known_error": "In our tests on crystals that r²SCAN makes metals without moments, the entropy at 298 K was typically 2% from the measured one and at worst 13% too low (13 crystals), the highest optical frequency at Γ, without any longitudinal shift, typically 4% and at worst 14% (14), and the zone's boundary wasn't tested."}, "notes": ["The force constants are from frozen waves at 3 distinct wavevectors, on a superlattice that is at least 12 Å across.", "The electrons are smeared by 0.15 eV, which weakens any anomaly that comes from the Fermi surface.", "The sums over the modes are given whether or not the crystal survives to each temperature, and leave out anharmonicity, thermal expansion and the electrons' part.", "The k-points can move a metal's low modes far: in our tests a denser mesh raised one by half in one metal, and made a large imaginary one real in another.", "An instability that the Fermi surface causes between the calculated wavevectors could be missed, as could a weak one to a uniform strain.", "The Debye temperature is that of a Debye spectrum with the same mean frequency, and can lie far from the usual one, which rests on the sound waves.", "The dispersion's lines are in the reciprocal axes of the conventional cell, and run from Γ up to the wave that doubles the primitive cell. A point with * is interpolated, which is least sure for the lowest branches, and can make a real mode imaginary.", "The remaining notes are on the crystal's structure and ground state.", "r²SCAN puts Cu's and Ag's filled d levels too high, so such a compound's gap is typically 0.8 to 1.5 eV too narrow, and can close."], "caution": "Some of these results are doubtful; see the notes after them.", "values": {"has_imaginary_modes": false, "highest_frequency_cm-1": 664, "optical_frequencies_at_gamma_cm-1": [125, 125, 125, 145, 145, 145, 145, 145, 145, 167, 186, 186, 188, 188, 188, 238, 238, 238, 246, 246, 246, 285, 285, 285, 313, 313, 313, 319, 319, 357, 357, 357, 398, 504, 504, 504, 508, 567, 567, 568, 568, 579, 580, 580, 580, 589, 589, 589, 602, 602, 602, 632, 632, 632, 664, 664, 664], "frequencies_at_zone_boundary_cm-1": {"N": [73, 88, 107, 115, 119, 130, 134, 137, 154, 155, 158, 169, 187, 193, 196, 201, 207, 209, 214, 224, 230, 248, 251, 251, 253, 261, 282, 304, 306, 311, 332, 337, 345, 349, 351, 393, 512, 521, 523, 535, 547, 558, 565, 570, 574, 575, 585, 585, 587, 597, 598, 598, 604, 607, 616, 619, 625, 638, 639, 655], "H": [111, 111, 111, 120, 120, 120, 155, 155, 155, 172, 172, 172, 181, 181, 181, 190, 190, 190, 200, 200, 200, 233, 233, 252, 281, 281, 281, 282, 282, 282, 342, 342, 342, 363, 363, 402, 518, 518, 518, 540, 540, 540, 569, 569, 569, 570, 570, 570, 609, 611, 611, 611, 616, 616, 619, 629, 629, 629, 634, 634]}, "dispersion_cm-1": {"(ζ, 0, 0)": {"ζ = 0": [0, 0, 0, 125, 125, 125, 145, 145, 145, 145, 145, 145, 167, 186, 186, 188, 188, 188, 238, 238, 238, 246, 246, 246, 285, 285, 285, 313, 313, 313, 319, 319, 357, 357, 357, 398, 504, 504, 504, 508, 567, 567, 568, 568, 579, 580, 580, 580, 589, 589, 589, 602, 602, 602, 632, 632, 632, 664, 664, 664], "ζ = 1/2*": [63, 65, 114, 121, 129, 134, 135, 140, 148, 151, 159, 159, 167, 180, 185, 188, 196, 216, 230, 231, 235, 239, 240, 250, 266, 275, 285, 298, 300, 303, 336, 342, 345, 348, 351, 397, 522, 523, 526, 537, 540, 543, 545, 562, 565, 570, 581, 584, 597, 606, 609, 610, 612, 615, 617, 618, 631, 638, 642, 654], "ζ = 1": [111, 111, 111, 120, 120, 120, 155, 155, 155, 172, 172, 172, 181, 181, 181, 190, 190, 190, 200, 200, 200, 233, 233, 252, 281, 281, 281, 282, 282, 282, 342, 342, 342, 363, 363, 402, 518, 518, 518, 540, 540, 540, 569, 569, 569, 570, 570, 570, 609, 611, 611, 611, 616, 616, 619, 629, 629, 629, 634, 634]}, "(ζ, ζ, 0)": {"ζ = 0": [0, 0, 0, 125, 125, 125, 145, 145, 145, 145, 145, 145, 167, 186, 186, 188, 188, 188, 238, 238, 238, 246, 246, 246, 285, 285, 285, 313, 313, 313, 319, 319, 357, 357, 357, 398, 504, 504, 504, 508, 567, 567, 568, 568, 579, 580, 580, 580, 589, 589, 589, 602, 602, 602, 632, 632, 632, 664, 664, 664], "ζ = 1/4*": [46, 60, 97, 115, 116, 134, 134, 141, 145, 148, 149, 157, 172, 187, 187, 189, 197, 202, 228, 234, 240, 247, 247, 253, 276, 276, 285, 303, 308, 311, 326, 329, 347, 350, 354, 397, 509, 512, 514, 527, 546, 562, 567, 572, 574, 576, 579, 584, 589, 593, 598, 599, 601, 614, 623, 624, 627, 652, 654, 659], "ζ = 1/2": [73, 88, 107, 115, 119, 130, 134, 137, 154, 155, 158, 169, 187, 193, 196, 201, 207, 209, 214, 224, 230, 248, 251, 251, 253, 261, 282, 304, 306, 311, 332, 337, 345, 349, 351, 393, 512, 521, 523, 535, 547, 558, 565, 570, 574, 575, 585, 585, 587, 597, 598, 598, 604, 607, 616, 619, 625, 638, 639, 655]}, "(ζ, ζ, ζ)": {"ζ = 0": [0, 0, 0, 125, 125, 125, 145, 145, 145, 145, 145, 145, 167, 186, 186, 188, 188, 188, 238, 238, 238, 246, 246, 246, 285, 285, 285, 313, 313, 313, 319, 319, 357, 357, 357, 398, 504, 504, 504, 508, 567, 567, 568, 568, 579, 580, 580, 580, 589, 589, 589, 602, 602, 602, 632, 632, 632, 664, 664, 664], "ζ = 1/2*": [88, 88, 88, 132, 132, 132, 140, 140, 161, 161, 161, 167, 167, 167, 194, 225, 225, 225, 237, 237, 237, 239, 243, 243, 254, 254, 254, 307, 307, 307, 340, 340, 340, 347, 347, 389, 524, 524, 524, 552, 556, 556, 560, 560, 560, 571, 571, 571, 604, 604, 604, 610, 610, 610, 615, 615, 615, 619, 644, 644], "ζ = 1": [111, 111, 111, 120, 120, 120, 155, 155, 155, 172, 172, 172, 181, 181, 181, 190, 190, 190, 200, 200, 200, 233, 233, 252, 281, 281, 281, 282, 282, 282, 342, 342, 342, 363, 363, 402, 518, 518, 518, 540, 540, 540, 569, 569, 569, 570, 570, 570, 609, 611, 611, 611, 616, 616, 619, 629, 629, 629, 634, 634]}}, "density_of_states": {"bin_width_cm-1": 40, "percent_of_modes": [0, 2, 5, 12, 9, 8, 9, 6, 8, 2, 0, 0, 2, 9, 13, 13, 3]}, "mean_frequency_cm-1": 366, "mean_frequency_by_element_cm-1": {"La": 132, "Cu": 260, "Rh": 239, "O": 455}, "debye_temperature_of_the_mean_frequency_K": 703, "widest_gap_cm-1": 102, "branch_groups": [{"branches": 30, "range_cm-1": [0, 313], "kinetic_energy_percent": {"Rh": 36, "O": 31, "Cu": 23}}, {"branches": 5, "range_cm-1": [319, 363], "kinetic_energy_percent": {"O": 71, "Cu": 22}}, {"branches": 1, "range_cm-1": [389, 402], "kinetic_energy_percent": {"O": 86}}, {"branches": 24, "range_cm-1": [504, 664], "kinetic_energy_percent": {"O": 93}}], "zero_point_energy_meV_per_atom": 68.2, "vibrational_free_energy_meV_per_atom": {"50 K": 68, "100 K": 67, "200 K": 59, "298 K": 43, "600 K": -40, "1000 K": -205}, "vibrational_entropy_J_per_K_mol_atoms": {"50 K": 0.9, "100 K": 4.1, "200 K": 11.7, "298 K": 18.5, "600 K": 33.4, "1000 K": 45.5}, "isochoric_heat_capacity_J_per_K_mol_atoms": {"50 K": 2.4, "100 K": 7.5, "200 K": 14.7, "298 K": 18.8, "600 K": 23.1, "1000 K": 24.2}, "isochoric_specific_heat_at_298_K_J_per_g_K": 0.404, "mean_on_site_force_constant_N_per_m": {"La": 160, "Cu": 317, "Rh": 427, "O": 225}, "rms_displacement_along_one_axis_at_298_K_Å": {"La": 0.067, "Cu": 0.06, "Rh": 0.052, "O": 0.085}, "rms_displacement_along_one_axis_at_0_K_Å": {"La": 0.032, "Cu": 0.036, "Rh": 0.029, "O": 0.056}}, "structure": {"cell": {"a": 7.447}, "sites": [["La", "2a", 0, 0, 0], ["Cu", "6b", 0, 0.5, 0.5], ["Rh", "8c", 0.25, 0.25, 0.25], ["O", "24g", 0, 0.1667, 0.3114]], "relaxed_in": "r²SCAN", "starting_structure": "a calculated one from the Alexandria database"}, "ground_state": {"method": "r²SCAN", "program": "dft", "energy_above_hull_meV_per_atom": 0, "magnetic_order": "none"}, "notes_on_the_results": {"notes": ["The zone's boundary is listed only where a wave doubles the cell. The softest mode there has 41% of its kinetic energy on La, 36% on O and 18% on Rh, and moves the atoms mostly across the wavevector. O moves furthest.", "It's calculated as a metal, without LO–TO splitting, so if the real crystal has a gap, the top of each band of modes may be too low."]}, "run_times": {"this_property": ["r²SCAN single point (20 atoms, 6×6×6 k-mesh): 20 s on 4 vCPUs (AMD EPYC).", "r²SCAN single point, 28 runs: from 23 s (20 atoms, 6×6×6 k-mesh) to 71 s (40 atoms, 108 k-points) on 16 vCPUs (AMD EPYC), summing to 24 min.", "phonopy, phonon spectrum and thermal properties from given force constants (20 atoms): 2 s on 4 vCPUs (AMD EPYC).", "phonopy, phonon density of states from given force constants (20 atoms): 2 s on 4 vCPUs (AMD EPYC).", "phonopy, phonon dispersion from given force constants (20 atoms): 2 s on 4 vCPUs (AMD EPYC).", "Together these used 6.4 vCPU-hours."]}}